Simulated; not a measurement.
{"formula": "C2H4AgN5O5", "space_group": "Cc", "property": "spin–orbit splittings at the band edges", "method": {"name": "r²SCAN with spin–orbit coupling", "program": "dft", "known_error": "In our tests on 11 semiconductors with no atom heavier than tellurium, r²SCAN's split-off energies were typically 5% under the measured ones (in Carrier and Wei, arXiv:cond-mat/0403409), while its gaps are usually too narrow, and its spin splittings have had only one test against measurement (Sakano et al., arXiv:1205.3005)."}, "notes": ["The bands, and so the gap, were made self-consistent with spin–orbit coupling, with no atom moved.", "Coordinates of k are in the reciprocal axes of the conventional cell.", "The remaining notes are on the crystal's structure and ground state.", "r²SCAN+rVV10 puts Cu's and Ag's filled d levels too high, so such a compound's gap is typically 0.6 to 1.1 eV too narrow, and can close."], "values": {"r²SCAN_gap_without_the_coupling_eV": 3.21, "r²SCAN_gap_with_the_coupling_eV": 3.15, "valence_top_at": "near k = (0, 0.5, 0)", "conduction_bottom_at": "near k = (0.5, 0, 0.33)", "valence_spin_splitting_meV": 27, "conduction_spin_splitting_meV": 4}, "structure": {"cell": {"a": 9.92, "b": 12.401, "c": 5.358, "beta": 91.79}, "sites": [["Ag", "4a", -0.0053, 0.0867, -0.0057], ["C", "4a", 0.0799, 0.3245, 0.7015], ["C", "4a", 0.187, 0.3999, 0.3729], ["O", "4a", 0.0647, 0.2827, 0.9048], ["O", "4a", 0.101, 0.106, 0.506], ["O", "4a", 0.2229, 0.0389, 0.0064], ["O", "4a", 0.2763, 0.425, 0.2306], ["O", "4a", 0.3197, 0.1181, 0.5049], ["N", "4a", 0.051, 0.4166, 0.3408], ["N", "4a", 0.203, 0.3495, 0.6004], ["N", "4a", 0.215, 0.0631, 0.5066], ["N", "4a", 0.3277, 0.3315, 0.7167], ["N", "4a", 0.4849, 0.1423, 0.0272], ["H", "4a", 0.0094, 0.4049, 0.1661], ["H", "4a", 0.3234, 0.3582, 0.8969], ["H", "4a", 0.3456, 0.2505, 0.7129], ["H", "4a", 0.3961, 0.1085, 0.0815]], "relaxed_in": "r²SCAN+rVV10", "starting_structure": "a measured one from the Crystallography Open Database"}, "ground_state": {"method": "r²SCAN+rVV10", "program": "dft", "energy_above_hull_meV_per_atom": 408, "magnetic_order": "none"}, "notes_on_the_results": {"notes": ["Without the coupling, neither edge is a threefold level that lies clear of the other bands, so no split-off energy is given.", "Spins at the valence edge: the band's two branches lie 27 meV apart, with their spins along [0 0 1]. The edge is a valley away from the k-points at which time reversal makes them meet, so it has no linear coefficient. Of such points the band comes nearest to the edge at Γ, 16 meV lower, near which its branches part by 2αk, with α of 0.09 eV Å along [0 1 0], under 0.05 roughly along [0 0 1], and next to nothing at right angles to both.", "Spins at the conduction edge: the band's two branches lie 3.7 meV apart. The edge is a valley away from the k-points at which time reversal makes them meet, so it has no linear coefficient.", "The remaining notes are on the crystal's structure and ground state.", "Its volume ends 6% smaller than in the measured structure from which it began. The calculation leaves out thermal and zero-point expansion."]}, "run_times": {"this_property": ["r²SCAN single point (34 atoms, 30 k-points): 20 s on 4 vCPUs (AMD EPYC).", "r²SCAN single point (34 atoms, 120 k-points): 15 s on 16 vCPUs (AMD EPYC).", "r²SCAN single point with band energies, 3 runs (34 atoms, 30 k-points): from 17 s (bands at 54 k-points) to 22 s (bands at 17 k-points) on 16 vCPUs, summing to 59 s.", "r²SCAN+SOC single point with band energies (34 atoms, 30 k-points, with a search for the band edges over many further k-points): 99 s on 16 vCPUs (AMD EPYC).", "Together these used 47 vCPU-minutes."]}}